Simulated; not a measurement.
{"formula": "Sr8PtSi2O14", "space_group": "C2", "property": "band gap", "method": {"name": "HSE06, without phonons or spin–orbit coupling, but for the values that name the coupling", "program": "dft", "known_error": "We have no test on such crystals, and in our tests on nine compounds of Pd, Pt or Ir without moments, none an oxide, fluoride or chloride, HSE06 missed the measured gap by 0.3 eV on average, either way."}, "notes": ["If this gap lies between the filled and the empty d levels of Pt, excitations within that shell can absorb light far below it.", "HSE06's band edges were sought on its k-mesh, at points where the ground state's bands lie at or near their edges, and where its own levels pointed to a narrower gap. So a place that symmetry doesn't fix is usually taken from those bands, and is only rough.", "The change that spin–orbit coupling makes to the gap is from HSE06 made self-consistent with it.", "Coordinates of k are in the reciprocal axes of the conventional cell."], "structure": {"cell": {"a": 18.93, "b": 5.729, "c": 7.183, "beta": 110.54}, "sites": [["Sr", "4c", 0.0225, 0, 0.8007], ["Sr", "4c", 0.0924, 0.4808, 0.4596], ["Sr", "4c", 0.167, 0.5014, 0.9956], ["Sr", "4c", 0.1852, 0.9958, 0.292], ["Pt", "2a", 0, 0.5003, 0], ["Si", "4c", 0.1712, 0.9787, 0.7063], ["O", "4c", 0.0383, 0.5033, 0.7598], ["O", "4c", 0.0802, 0.261, 0.1414], ["O", "4c", 0.0799, 0.7381, 0.1406], ["O", "4c", 0.0874, 0.0205, 0.541], ["O", "4c", 0.1737, 0.0283, 0.9315], ["O", "4c", 0.1974, 0.7086, 0.6965], ["O", "4c", 0.2302, 0.1551, 0.6565]], "relaxed_in": "r²SCAN", "starting_structure": "a calculated one from the Materials Project"}, "values": {"band_gap_eV": 4.04, "gap_type": "indirect", "valence_top_at": "near k = (0.5, 0.5, −0.17)", "conduction_bottom_at": "zone-boundary point k = (1, 0, 0)", "least_direct_gap_eV": 4.09, "least_direct_gap_at": "zone-boundary point k = (0.5, 0.5, 0)", "band_gap_with_spin_orbit_eV": 3.95, "least_direct_gap_with_spin_orbit_eV": 4.01}, "ground_state": {"method": "r²SCAN", "program": "dft", "energy_above_hull_meV_per_atom": 3, "band_gap_eV": 2.72, "band_gap_with_spin_orbit_eV": 2.62, "magnetic_order": "none"}, "run_times": {"this_property": ["HSE06 single point with band energies, 2 runs (25 atoms): 45 s (9 k-points, bands at 4 k-points) and 78 s (36 k-points, bands at 3 k-points) on 16 vCPUs (AMD EPYC).", "HSE06+SOC single point with band energies (25 atoms, 9 k-points, bands at 4 k-points): 2.6 min on 32 vCPUs (AMD EPYC).", "Together these used 1.9 vCPU-hours."]}}